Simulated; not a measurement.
{"material": "amorphous SiO₂/largely crystalline HfO₂ with an oxide layer of 75% Gd and 25% Th", "family": "dipole layers between amorphous silica and largely crystalline hafnia", "design": {"dopant": "Gd", "codopant": "Th", "share": 25}, "added_cations_1e14_per_cm2": {"Gd": 5.44, "Th": 1.81}, "method": "Learned potentials made this structure. NEP89 quenched the two films, and PET-MAD relaxed them, and then, with every mass set to 25 u, melted the middle of the stack at 5000 K, held it at 3200 K for 4.5 ps, cooled it to 1400 K in 9 ps and then to 100 K, and relaxed it. r²SCAN in VASP at 420 eV (PAW, Γ point, dipole correction) then relaxed it for up to 12 steps, towards 0.12 eV/Å. Atoms tagged 0 stayed where the potentials put them, and those tagged 2 moved as one body. A threshold shift is the vacuum step of a blank, which is the same stack with a layer of HfO₂, less this stack's. The learned potential is poor for open 4f shells, so it melted Y in place of Gd, and only the DFT relaxation tells the two apart. There Gd is trivalent, with its 4f electrons held in the core, so their levels are left out of the gap. Our DFT code has no PAW file of Eu, Gd or Yb with 4f in the core, so VASP calculated these cells. The undoped ones are our DFT code's.", "check_against_measurements": "This method missed its check: for six elements, differences between mean shifts were 0.32 V off, where 0.25 was allowed and predicting no change gives 0.44. That supports a large change's direction, and not its size. The other quantities are unchecked. Measured with Gd alone, in other stacks: about −0.35 V from a cap of unknown dose, though +0.11 V without the gate's silicon overlayer (Caraveo-Frescas et al., Applied Physics Letters, 2012). No measured shift was compared for Th.", "limits": "There is no silicon channel, gate metal or fixed charge, and the layer was put at the interface by hand. The potentials have no explicit long-range electrostatics. PET-MAD's energies favour large dipoles more than r²SCAN's do, so it probably exaggerates differences between layers. The slab's free faces can set its gap. The melt's height is fixed by an assumed volume for each oxide, which the added thickness mostly repeats.", "note": "This is one small glass. Its step scatters from glass to glass by 0.6 to 1.2 V, depending on the layer, so only the mean of many is a prediction. A state's shares are of its weight inside VASP's PAW spheres, and another division would give other shares.", "zero_of_the_shifts": "The blank only adds HfO₂ to HfO₂, which should shift nothing, yet its vacuum step lies 0.26 ± 0.05 V from that of the stack with no layer, for an unknown cause. So the zero of these shifts is unsure by about that much, and those from the blank were mostly more negative than the measured ones.", "threshold_shift_of_all_cells_V": {"mean": -0.355, "standard_error": 0.073, "cells": 128, "mean_from_the_stack_with_no_layer": -0.09}, "r2SCAN": {"vacuum_step_hafnia_less_silica_eV": -0.494, "slab_gap_eV": 4.271, "highest_filled_state_shares": {"Si": 0.0, "O": 0.93, "Hf": 0.05, "Gd": 0.01, "Th": 0.01}, "lowest_empty_state_shares": {"Si": 0.01, "O": 0.17, "Hf": 0.7, "Gd": 0.06, "Th": 0.06}, "threshold_shift_V": -1.648, "largest_force_left_eV_per_angstrom": 0.099, "dopants": {"Gd": {"effective_coordination_number": 5.29, "oxygen_bond_angstrom": 2.276, "share_of_its_oxygens_on_Si": 0.29, "share_of_its_oxygens_on_Hf": 0.75}, "Th": {"effective_coordination_number": 6.51, "oxygen_bond_angstrom": 2.393, "share_of_its_oxygens_on_Si": 0.23, "share_of_its_oxygens_on_Hf": 0.85}}, "Si_O_Si_bridges": 42, "oxygens_on_one_Si": 12, "O_O_bonds": 0}, "structure_from_the_learned_potentials": {"cell_angstrom": [10.5, 10.5, 30.0], "elements": "Si Si O O O Si O Si Si O O Si O O Si O O O O O O Si O O Si Si Si Si O O O Si O O O O Si O Si O O O O O Si O O O Si O O Si O Si O O Si O O O Si O Si O O O O O Si O Si O Hf O Hf O O O O O O O O O Hf Hf Hf Hf O O O O O O O Hf Hf Hf O O O O O Hf Hf O O O O Hf O Hf O O O Hf O Hf Hf O Hf O O Hf O O O O Hf Hf Hf O Hf O O O O O Hf O Hf O O O O Gd Gd O O O Gd Gd O O O Gd O Gd Th Th O O O O O", "tags": "110100111011100001001011010000100110001000000011011111000101111100111011111111111121212121222112112221222221222212122122121212212121112121111222111111111111111111111", "positions_angstrom": [[8.532, 7.351, 14.508], [5.814, 7.571, 9.805], [6.332, 1.3, 5.479], [2.109, 7.085, 13.363], [5.314, 8.679, 8.686], [4.929, 1.329, 6.333], [6.418, 2.468, 10.848], [7.742, 4.793, 13.309], [1.464, 5.387, 17.045], [9.841, 3.925, 7.206], [7.706, 4.685, 11.687], [9.441, 4.89, 15.64], [0.556, 5.026, 15.747], [1.359, 10.039, 5.726], [8.41, 9.022, 7.673], [3.289, 8.158, 5.906], [5.456, 6.79, 6.702], [7.49, 6.404, 13.593], [3.045, 9.826, 7.919], [9.927, 9.384, 7.244], [4.521, 6.696, 10.369], [8.284, 3.799, 7.668], [3.758, 2.78, 10.727], [9.639, 0.443, 13.26], [10.483, 0.13, 6.371], [10.344, 10.191, 12.019], [7.74, 1.018, 6.253], [6.879, 6.454, 7.397], [4.402, 2.863, 6.413], [0.426, 1.409, 7.241], [0.365, 0.771, 10.9], [3.821, 6.833, 6.685], [3.861, 0.31, 5.642], [4.843, 1.35, 12.662], [4.701, 8.794, 13.99], [8.003, 7.577, 7.068], [0.567, 2.962, 7.632], [3.082, 6.84, 8.163], [2.793, 3.863, 11.486], [7.867, 2.301, 7.24], [8.279, 9.181, 9.265], [9.19, 0.723, 5.5], [6.716, 6.516, 9.016], [3.444, 5.372, 6.059], [4.472, 10.071, 8.692], [1.948, 3.514, 7.058], [1.326, 3.141, 11.716], [4.536, 0.295, 10.189], [2.856, 9.693, 6.288], [9.366, 9.006, 11.473], [9.144, 2.623, 11.196], [3.488, 5.798, 9.375], [6.668, 8.151, 11.035], [0.23, 2.387, 10.748], [8.104, 3.951, 9.26], [0.556, 2.949, 9.25], [3.469, 4.04, 7.008], [1.173, 9.39, 12.547], [7.447, 10.14, 7.035], [10.086, 9.4, 17.213], [7.771, 3.393, 10.71], [3.565, 4.445, 12.796], [1.044, 8.201, 13.714], [9.996, 7.705, 13.862], [3.98, 4.497, 8.513], [5.157, 0.792, 7.866], [2.504, 5.162, 10.484], [7.321, 0.082, 11.526], [4.908, 1.668, 11.076], [7.414, 4.981, 6.972], [7.891, 9.277, 10.842], [7.805, 8.764, 14.813], [7.894, 6.463, 20.438], [3.937, 7.958, 18.664], [9.517, 8.886, 19.061], [6.659, 10.315, 17.224], [0.535, 5.303, 18.36], [5.806, 7.693, 16.831], [3.937, 9.754, 16.349], [2.404, 7.899, 20.935], [7.361, 4.825, 19.426], [9.338, 2.306, 20.679], [2.401, 9.507, 24.512], [5.941, 7.501, 20.759], [2.399, 2.823, 22.987], [4.264, 6.466, 17.066], [5.898, 8.072, 22.992], [5.96, 9.227, 15.587], [4.149, 6.668, 22.506], [5.61, 0.153, 20.213], [9.4, 9.503, 24.517], [7.648, 9.19, 22.7], [2.398, 1.447, 24.459], [9.45, 7.837, 20.907], [0.73, 2.508, 18.53], [4.151, 0.158, 24.084], [2.481, 2.258, 17.448], [6.996, 1.687, 16.583], [2.399, 6.697, 24.462], [0.649, 9.19, 22.697], [0.652, 6.67, 22.506], [8.067, 10.136, 19.667], [0.649, 3.94, 22.694], [5.899, 2.824, 22.987], [7.65, 0.156, 24.085], [2.397, 4.255, 24.513], [7.647, 6.67, 22.506], [4.813, 5.501, 18.723], [4.148, 1.419, 22.503], [7.65, 5.407, 24.086], [0.652, 1.418, 22.501], [9.399, 2.823, 22.986], [5.802, 2.729, 20.722], [5.9, 4.252, 24.516], [7.924, 7.596, 18.8], [4.149, 5.407, 24.088], [7.65, 1.419, 22.502], [3.931, 6.744, 20.374], [0.65, 5.406, 24.084], [9.4, 6.694, 24.46], [0.716, 1.497, 20.285], [4.15, 3.941, 22.699], [0.736, 7.757, 18.894], [9.399, 8.073, 22.991], [2.737, 0.621, 18.939], [4.152, 9.193, 22.695], [9.399, 1.443, 24.455], [9.605, 5.301, 20.535], [2.4, 8.073, 22.99], [4.083, 1.447, 20.298], [0.65, 0.158, 24.083], [2.4, 2.415, 20.936], [5.84, 3.768, 18.708], [4.186, 2.584, 18.636], [5.899, 9.501, 24.521], [5.87, 3.411, 16.694], [9.4, 4.253, 24.514], [2.522, 5.381, 20.335], [7.412, 1.282, 20.384], [2.261, 6.828, 16.84], [0.82, 6.388, 20.342], [5.9, 1.441, 24.454], [7.65, 3.941, 22.697], [5.896, 6.692, 24.462], [6.698, 3.63, 13.778], [9.382, 3.869, 18.84], [4.677, 3.68, 14.7], [8.443, 1.462, 15.345], [1.507, 0.79, 16.377], [5.895, 0.808, 14.973], [7.358, 1.299, 13.276], [6.128, 8.9, 18.884], [1.435, 9.119, 15.015], [0.399, 10.199, 19.772], [8.82, 3.907, 16.728], [10.103, 0.075, 15.457], [9.139, 4.457, 14.071], [4.124, 6.758, 13.201], [3.332, 0.194, 14.49], [1.987, 9.218, 17.703], [7.412, 2.249, 18.573], [4.527, 5.82, 15.132], [8.819, 6.409, 15.796], [2.704, 4.32, 17.067], [3.414, 2.163, 15.527]]}, "structure_after_r2SCAN": {"cell_angstrom": [10.5, 10.5, 30.0], "elements": "Si Si O O O Si O Si Si O O Si O O Si O O O O O O Si O O Si Si Si Si O O O Si O O O O Si O Si O O O O O Si O O O Si O O Si O Si O O Si O O O Si O Si O O O O O Si O Si O Hf O Hf O O O O O O O O O Hf Hf Hf Hf O O O O O O O Hf Hf Hf O O O O O Hf Hf O O O O Hf O Hf O O O Hf O Hf Hf O Hf O O Hf O O O O Hf Hf Hf O Hf O O O O O Hf O Hf O O O O Gd Gd O O O Gd Gd O O O Gd O Gd Th Th O O O O O", "tags": "110100111011100001001011010000100110001000000011011111000101111100111011111111111121212121222112112221222221222212122122121212212121112121111222111111111111111111111", "positions_angstrom": [[8.606, 7.217, 14.471], [5.802, 7.561, 9.803], [6.332, 1.3, 5.479], [2.165, 6.936, 13.166], [5.314, 8.679, 8.686], [4.929, 1.329, 6.333], [6.377, 2.434, 10.797], [7.76, 4.687, 13.288], [1.553, 5.092, 16.957], [9.841, 3.925, 7.206], [7.687, 4.613, 11.669], [9.509, 4.728, 15.569], [0.631, 4.811, 15.644], [1.359, 10.039, 5.726], [8.41, 9.022, 7.673], [3.289, 8.158, 5.906], [5.456, 6.79, 6.702], [7.52, 6.292, 13.59], [3.045, 9.826, 7.919], [9.927, 9.384, 7.244], [4.519, 6.665, 10.357], [8.284, 3.799, 7.668], [3.706, 2.717, 10.644], [9.718, 0.372, 13.213], [10.483, 0.13, 6.371], [10.382, 10.111, 11.958], [7.74, 1.018, 6.253], [6.879, 6.454, 7.397], [4.402, 2.863, 6.413], [0.426, 1.409, 7.241], [0.382, 0.71, 10.84], [3.821, 6.833, 6.685], [3.861, 0.31, 5.642], [4.769, 1.367, 12.66], [4.791, 8.64, 13.886], [8.003, 7.577, 7.068], [0.567, 2.962, 7.632], [3.082, 6.84, 8.163], [2.76, 3.797, 11.435], [7.867, 2.301, 7.24], [8.279, 9.181, 9.265], [9.19, 0.723, 5.5], [6.716, 6.516, 9.016], [3.444, 5.372, 6.059], [4.472, 10.071, 8.692], [1.948, 3.514, 7.058], [1.295, 3.089, 11.702], [4.526, 0.258, 10.194], [2.856, 9.693, 6.288], [9.363, 8.947, 11.446], [9.118, 2.537, 11.152], [3.469, 5.787, 9.374], [6.663, 8.129, 11.03], [0.215, 2.332, 10.724], [8.104, 3.951, 9.26], [0.556, 2.949, 9.25], [3.469, 4.04, 7.008], [1.2, 9.267, 12.445], [7.447, 10.14, 7.035], [10.144, 9.03, 17.136], [7.747, 3.333, 10.684], [3.567, 4.311, 12.739], [1.1, 8.03, 13.578], [10.045, 7.565, 13.758], [3.98, 4.497, 8.513], [5.157, 0.792, 7.866], [2.48, 5.124, 10.46], [7.327, 0.065, 11.493], [4.878, 1.647, 11.069], [7.414, 4.981, 6.972], [7.887, 9.245, 10.837], [7.904, 8.635, 14.795], [7.96, 6.137, 20.362], [4.01, 7.654, 18.589], [9.58, 8.539, 18.983], [6.674, 10.076, 17.16], [0.644, 4.989, 18.281], [5.874, 7.454, 16.71], [4.015, 9.488, 16.25], [2.473, 7.55, 20.85], [7.402, 4.503, 19.405], [9.405, 1.95, 20.615], [2.461, 9.122, 24.423], [6.004, 7.161, 20.698], [2.459, 2.438, 22.897], [4.366, 6.212, 17.0], [5.959, 7.687, 22.903], [6.012, 9.028, 15.53], [4.209, 6.283, 22.417], [5.696, -0.142, 20.148], [9.461, 9.118, 24.428], [7.709, 8.805, 22.61], [2.459, 1.062, 24.37], [9.51, 7.515, 20.828], [0.825, 2.192, 18.495], [4.211, -0.228, 23.995], [2.56, 1.955, 17.415], [7.007, 1.439, 16.541], [2.46, 6.312, 24.373], [0.71, 8.805, 22.607], [0.712, 6.284, 22.416], [8.161, 9.839, 19.561], [0.709, 3.555, 22.605], [5.96, 2.439, 22.898], [7.711, -0.229, 23.996], [2.457, 3.87, 24.424], [7.708, 6.285, 22.417], [4.895, 5.217, 18.634], [4.208, 1.034, 22.414], [7.71, 5.022, 23.996], [0.712, 1.033, 22.412], [9.46, 2.438, 22.897], [5.869, 2.401, 20.659], [5.961, 3.866, 24.426], [7.993, 7.261, 18.723], [4.209, 5.022, 23.998], [7.711, 1.034, 22.413], [4.002, 6.417, 20.292], [0.71, 5.021, 23.995], [9.46, 6.309, 24.37], [0.773, 1.156, 20.219], [4.21, 3.556, 22.609], [0.792, 7.432, 18.831], [9.46, 7.688, 22.901], [2.869, 0.297, 18.865], [4.213, 8.808, 22.606], [9.46, 1.058, 24.366], [9.674, 4.997, 20.443], [2.461, 7.688, 22.9], [4.161, 1.134, 20.232], [0.711, -0.228, 23.993], [2.46, 2.051, 20.866], [5.892, 3.474, 18.665], [4.233, 2.319, 18.605], [5.959, 9.116, 24.432], [5.904, 3.156, 16.66], [9.46, 3.868, 24.424], [2.608, 5.06, 20.223], [7.48, 0.961, 20.304], [2.366, 6.526, 16.787], [0.899, 6.054, 20.254], [5.961, 1.056, 24.365], [7.71, 3.556, 22.607], [5.957, 6.307, 24.372], [6.734, 3.51, 13.752], [9.454, 3.555, 18.754], [4.668, 3.437, 14.635], [8.519, 1.278, 15.383], [1.55, 0.486, 16.383], [5.983, 0.603, 14.889], [7.499, 1.245, 13.288], [6.2, 8.597, 18.815], [1.531, 8.891, 14.896], [0.501, 9.885, 19.598], [8.867, 3.756, 16.646], [10.138, -0.198, 15.442], [9.175, 4.319, 13.995], [4.22, 6.583, 13.129], [3.394, -0.052, 14.397], [2.052, 8.919, 17.677], [7.465, 1.957, 18.506], [4.562, 5.604, 15.068], [8.939, 6.266, 15.736], [2.757, 3.987, 16.944], [3.488, 1.84, 15.524]]}, "run_times": ["melt and quench of 2 cells with the learned potential PET-MAD, 64 runs (165 atoms): 2,091 to 6,829 s each on 4 vCPUs (AMD EPYC, Intel Xeon).", "r²SCAN relaxation in VASP, 128 runs (165 atoms): 1,042 to 4,880 s each on 16 vCPUs (AMD EPYC, Intel Xeon).", "HSE06 single point in VASP, 4 runs (165 atoms): 1,781 to 2,546 s each on 16 vCPUs (AMD EPYC)."]}